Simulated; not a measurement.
{"formula": "W3MoSe8", "space_group": "P-6m2", "property": "vacancy", "of": {"defect": "Se vacancy", "site": ["Se", "2h", "1/3", "2/3", 0.4369], "charge": 0}, "method": {"name": "r²SCAN+rVV10 supercell, relaxed in a fixed cell", "program": "dft", "known_error": "In 25 pure metals the vacancy's energy was 0.3 eV from the measured one on average and up to 1.1 eV off, and five vacancies other than O's in compounds with a gap were 0.2 to 1.1 eV too low; no alloy or metallic compound was checked, and of magnetic compounds only two oxides, whose O vacancies were 0.3 and 0.9 eV too high."}, "notes": ["It is in a supercell of 108 atoms that repeats every 9.9 Å.", "In the compound the chemical potential of Se is at most its element's, and wherever it is lower, the vacancy costs less by as much.", "Only the neutral defect was calculated, though in a crystal with a gap a charged one may cost less.", "An element's sites are numbered in the order in which the structure lists them.", "The values leave out spin–orbit coupling."], "caution": "The crystal's structure or ground state is in some doubt; see the notes after the results.", "structure": {"cell": {"a": 3.301, "c": 26.271}, "sites": [["W", "1a", 0, 0, 0], ["W", "2h", "1/3", "2/3", 0.2502], ["Mo", "1b", 0, 0, 0.5], ["Se", "2g", 0, 0, 0.1869], ["Se", "2g", 0, 0, 0.3136], ["Se", "2h", "1/3", "2/3", 0.0634], ["Se", "2h", "1/3", "2/3", 0.4369]], "relaxed_in": "r²SCAN+rVV10", "starting_structure": "an ordered model of a disordered alloy, made by putting other elements into a structure from the Materials Project or the Crystallography Open Database and relaxing it with the learned potential PET-OMat"}, "values": {"formation_energy_with_its_atom_put_in_its_element_eV": 3.05, "the_same_with_no_atom_moved_eV": 3.25, "element_as": "trigonal Se (space group P3_121)", "change_of_net_moment_muB": 0.0}, "ground_state": {"method": "r²SCAN+rVV10", "program": "dft", "energy_above_hull_meV_per_atom": 1, "magnetic_order": "none"}, "notes_on_the_results": {"notes": ["Of the sites that DFT relaxed, the cheapest is Se4.", "Relaxing moves the nearest atoms: 3 Mo by 0.04 Å inwards on average.", "The crystal's gap in r²SCAN+rVV10 is 1.04 eV, and the vacancy leaves 4.0 empty states in it, about 0.7 eV above the valence band. Its filled levels lie in the valence band or near it, so any electrons that it frees lie that low, which doesn't rule out a deep donor.", "A learned potential (PET-OMat) gave DFT its first guesses, and found no other low minimum by pushing the atoms around this vacancy. Also relaxed: Se2, 0.09 eV higher (its largest move is W's 0.12 Å); Se1, 0.09 eV higher (its largest move is W's 0.12 Å); Se3, 0.10 eV higher (its largest move is W's 0.12 Å).", "The remaining notes are on the crystal's structure and ground state.", "At its size, the gap in r²SCAN+rVV10 is typically 20 to 40% too narrow, by our tests, and can be under half the real one."]}, "run_times": {"this_property": ["The learned potential PET-OMat, relaxations of a supercell with a vacancy (107 atoms, 4 defect positions): 52 s on 16 vCPUs (AMD EPYC).", "r²SCAN+rVV10 relaxation in a fixed cell, 5 runs (4 k-points): from 64 s to 1.7 min (both of those: 107 atoms, 6 steps) on 16 vCPUs (AMD EPYC), summing to 6.9 min.", "r²SCAN+rVV10 single point, 16 runs (107 atoms): from 29 s (4 k-points) to 81 s (9 k-points) on 16 vCPUs (AMD EPYC), summing to 16 min.", "r²SCAN+rVV10 single point (12 atoms, 81 k-points): 16 s on 4 vCPUs (Intel Xeon Platinum 8488C).", "Together these used 6.2 vCPU-hours.", "Its runs, timed or not, include those on the perfect crystal, but not any shared ones behind its element's energy."]}}